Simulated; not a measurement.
{"formula": "HfRuB4", "space_group": "Cmmm", "property": "orbital make-up of the electronic states", "method": {"name": "r²SCAN, with Löwdin's projections of the states", "program": "our DFT code", "known_error": "In our tests on 61 crystals, our DFT code and VASP agreed within 0.05 eV on a centre and 1 point on a share nine times in ten, but another choice of orbitals often changes a share by 10 to 60% of itself, and typically moves a centre by 0.1 eV, or by 0.3 for an early metal's d and 0.7 for a metal's p."}, "notes": ["Our DFT code projects the states on free atoms' orbitals, made orthogonal by Löwdin's method, and our own script averages over energy, so counts and shares are approximate.", "A shell's centre is the mean energy of the middle 80% of its filled states, over all its element's atoms, and its marks are the means around their 10% and 90% points. Its count includes its share of the bonds, so a formally empty shell has one too.", "Energies are from the Fermi level, and states are counted down to −12 eV, or −17 for Hf 5d and B 2p. A shell may have gaps between its marks, so its centre is a mean and needn't be a level. Weight in a distant band can pull a mark far out, and the centre too.", "Densities of states are of both spins, and are converged to about 5%, except beside narrow peaks and in dips. Those at the Fermi level are averaged over about 0.1 eV, so beside a steep edge they take in its tail.", "The rest of the states lies in shells that aren't named, such as most elements' outer s, or in no orbital, as between the atoms. Most metals' empty p shells aren't projected on, so their neighbours' counts and shares take in part of that weight.", "These states are calculated without spin–orbit coupling, which would split Hf 5d."], "values": {"filled_shells": {"Hf 5d": {"electrons_per_atom": 2.8, "centre_eV": -4.58, "lower_mark_eV": -10.2, "upper_mark_eV": -1.2}, "Ru 4d": {"electrons_per_atom": 7.0, "centre_eV": -3.87, "lower_mark_eV": -7.7, "upper_mark_eV": -1.1}, "B 2p": {"electrons_per_atom": 2.5, "centre_eV": -5.77, "lower_mark_eV": -10.7, "upper_mark_eV": -2.2}}, "states_at_the_fermi_level_per_eV_per_atom": 0.23, "mean_states_per_eV_per_atom_in_ranges_from_the_fermi_level": {"−1.5 to 0 eV": 0.23, "−0.3 to 0 eV": 0.22, "0 to 0.3 eV": 0.21, "0 to 1.5 eV": 0.25}, "shares_at_the_fermi_level_percent": {"Ru 4d": 42, "B 2p": 32, "Hf 5d": 22, "the rest": 4}, "states_at_the_fermi_level_per_eV_per_atom_of_its_element": {"Hf 5d": 0.3, "Ru 4d": 0.59, "B 2p": 0.11}}, "structure": {"cell": {"a": 7.217, "b": 9.145, "c": 3.413}, "sites": [["Hf", "4i", 0, 0.2003, 0], ["Ru", "4g", 0.3091, 0, 0], ["B", "4h", 0.1174, 0, 0.5], ["B", "4j", 0, 0.4055, 0.5], ["B", "8q", 0.2218, 0.3388, 0.5]], "relaxed_in": "r²SCAN", "starting_structure": "a calculated one from the Alexandria database"}, "ground_state": {"method": "r²SCAN", "program": "our DFT code", "energy_above_hull_meV_per_atom": 79, "magnetic_order": "none"}, "notes_on_the_results": {"notes": ["Within 1.5 eV of the Fermi level the density of states, per eV and atom and averaged over about 0.1 eV, is highest (0.33) at +0.85 eV. Within 1.5 eV of the Fermi level it is lowest (0.15) at +1.30 eV."]}, "run_times": {"this_property": ["Our DFT code, r²SCAN single point with density of states (12 atoms, 490 k-points, 2,736-point k-mesh for the density of states): 27 s on 16 vCPUs (AMD EPYC)."]}}